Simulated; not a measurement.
{"formula": "CoZnIn", "space_group": "Pmmm", "property": "orbital make-up of the electronic states", "method": {"name": "r²SCAN, with Löwdin's projections of the states", "program": "our DFT code", "known_error": "In our tests on 61 crystals, our DFT code and VASP agreed within 0.05 eV on a centre and 1 point on a share nine times in ten, but another choice of orbitals often changes a share by 10 to 60% of itself, and typically moves a centre by 0.1 eV, or by 0.3 for an early metal's d and 0.7 for a metal's p."}, "notes": ["Our DFT code projects the states on free atoms' orbitals, made orthogonal by Löwdin's method, and our own script averages over energy, so counts and shares are approximate.", "A shell's centre is the mean energy of the middle 80% of its filled states, over all its element's atoms, and its marks are the means around their 10% and 90% points. Its count includes its share of the bonds, so a formally empty shell has one too.", "In our tests against measurement (in arXiv:1505.05245 and arXiv:2007.11150), r²SCAN put the d states of Zn and Cd 1.6 to 3.2 eV too high.", "Energies are from the Fermi level, and states are counted down to −12 eV, or −17 for Zn 3d, In 5s and In 5p. A shell may have gaps between its marks, so its centre is a mean and needn't be a level. Weight in a distant band can pull a mark far out, and the centre too.", "Densities of states are of both spins, and are converged to about 5%, except beside narrow peaks and in dips. Those at the Fermi level are averaged over about 0.1 eV, so beside a steep edge they take in its tail.", "The rest of the states lies in shells that aren't named, such as most elements' outer s, or in no orbital, as between the atoms. Most metals' empty p shells aren't projected on, so their neighbours' counts and shares take in part of that weight.", "These states are calculated without spin–orbit coupling, which would split In 5p.", "The remaining notes are on the crystal's structure and ground state.", "r²SCAN puts the magnetic metals Cr, Fe and Co too low in energy beside many of their compounds, so one that has been made can seem unstable, most of all where that element is among its competing phases.", "r²SCAN can give a metal moments that are too large, or that the real one lacks, and can choose the wrong order."], "values": {"filled_shells": {"Co 3d": {"electrons_per_atom": 8.0, "centre_eV": -1.57, "lower_mark_eV": -3.1, "upper_mark_eV": -0.4}, "Zn 3d": {"electrons_per_atom": 10.0, "centre_eV": -6.91, "lower_mark_eV": -7.2, "upper_mark_eV": -6.5}, "In 5s": {"electrons_per_atom": 1.2, "centre_eV": -5.98, "lower_mark_eV": -8.8, "upper_mark_eV": -2.4}, "In 5p": {"electrons_per_atom": 2.5, "centre_eV": -3.39, "lower_mark_eV": -7.3, "upper_mark_eV": -0.8}}, "states_at_the_fermi_level_per_eV_per_atom": 0.28, "mean_states_per_eV_per_atom_in_ranges_from_the_fermi_level": {"−1.5 to 0 eV": 1.09, "−0.3 to 0 eV": 0.66, "0 to 0.3 eV": 0.14, "0 to 1.5 eV": 0.39}, "shares_at_the_fermi_level_percent": {"Co 3d": 59, "In 5p": 15, "Zn 3d": 2, "In 5s": 1, "the rest": 22}, "states_at_the_fermi_level_per_eV_per_atom_of_its_element": {"Co 3d": 0.51, "Zn 3d": 0.014, "In 5s": 0.011, "In 5p": 0.13}}, "structure": {"cell": {"a": 2.822, "b": 4.129, "c": 4.383}, "sites": [["Co", "1a", 0, 0, 0], ["Zn", "1f", 0.5, 0.5, 0], ["In", "1d", 0.5, 0, 0.5]], "relaxed_in": "r²SCAN", "starting_structure": "a calculated one from the Alexandria database"}, "ground_state": {"method": "r²SCAN", "program": "our DFT code", "energy_above_hull_meV_per_atom": 90, "magnetic_order": "antiferromagnetic"}, "notes_on_the_results": {"notes": ["Within 1.5 eV of the Fermi level the density of states, per eV and atom and averaged over about 0.1 eV, is highest (2.08) at −0.55 eV. It stays above half of that from −1.08 to −0.43 eV. Within 1.5 eV of the Fermi level it is lowest (0.13) at +0.20 eV."]}, "run_times": {"this_property": ["Our DFT code, r²SCAN single point with density of states (6 atoms, 9×9×9 k-mesh, 16×16×16 k-mesh for the density of states, spin-polarised): 27 s on 16 vCPUs (AMD EPYC)."]}}